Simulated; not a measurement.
{"material": "amorphous Ge₄₅Te₅₀Se₅", "nominal_atomic_percent": {"Ge": 45.0, "Se": 5.0, "Te": 50.0}, "how_its_cells_were_made": "A learned potential (a NEP) cooled 6 melts of about 100 atoms (starting temperature 1200 K) at 0.7 to 2.1 K/ps, under 0.3 GPa, and another, PET-MAD, annealed them. VASP, in r²SCAN+rVV10 without spin, then relaxed each glass's atoms and volume at 0 K. The melts were cooled under a load, which was chosen to bring six trial glasses near their measured densities. So fast a quench leaves more disorder than a real glass has, and the composition may really crystallise or unmix.", "remarks": ["Some of these results are doubtful; see the notes after them."], "cell": "Number 1 of 5. One cell's values scatter about the glass's.", "atoms_in_the_cell": {"Ge": 45, "Se": 5, "Te": 50}, "structure": {"method": "A learned potential's quench, last relaxed in r²SCAN+rVV10 by our DFT code.", "cubic_cell_side_angstrom": 14.519, "positions_angstrom": {"Ge": [[10.14, 2.07, 2.66], [12.48, 9.32, 3.99], [10.28, 7.92, 12.27], [7.69, 1.41, 2.05], [12.57, 2.09, 12.18], [13.54, 11.56, 11.83], [1.71, 9.41, 4.03], [6.47, 8.99, 11.06], [9.1, 1.17, 6.02], [4.41, 2.25, 9.76], [4.24, 1.02, 4.17], [8.96, 7.93, 8.35], [10.14, 9.21, 0.96], [6.1, 1.94, 12.97], [12.25, 9.39, 11.47], [5.02, 8.89, 4.13], [0.38, 14.45, 14.48], [13.6, 5.83, 1.83], [4.29, 1.21, 0.16], [13.41, 5.88, 13.79], [12.14, 8.68, 7.92], [14.06, 12.76, 3.65], [6.7, 1.8, 6.62], [3.4, 10.91, 11.49], [2.21, 1.3, 8.74], [6.67, 8.18, 0.93], [12.59, 1.72, 5.64], [2.41, 8.15, 0.39], [11.8, 1.03, 9.51], [5.6, 9.88, 7.57], [1.78, 1.88, 3.67], [0.54, 11.25, 8.55], [6.78, 9.75, 13.37], [4.66, 4.92, 2.01], [8.77, 5.31, 1.99], [8.02, 1.13, 9.72], [0.13, 12.42, 6.12], [10.26, 12.71, 2.63], [1.76, 3.54, 7.61], [1.95, 3.14, 12.93], [10.12, 1.16, 12.94], [8.57, 9.29, 4.48], [0.22, 5.31, 10.16], [3.02, 9.89, 7.71], [0.24, 5.38, 5.2]], "Se": [[3.08, 2.92, 1.35], [13.53, 12.72, 9.76], [10.84, 6.66, 7.64], [11.06, 0.17, 7.08], [8.78, 7.12, 0.17]], "Te": [[8.09, 6.95, 10.68], [14.08, 10.48, 2.27], [13.87, 2.37, 14.52], [1.58, 13.55, 2.11], [3.66, 10.02, 2.15], [7.07, 11.02, 9.49], [9.34, 10.43, 13.02], [12.7, 13.17, 13.74], [14.01, 8.8, 6.04], [10.81, 11.16, 4.86], [9.98, 13.96, 10.82], [2.99, 12.44, 9.44], [10.6, 3.81, 0.76], [8.28, 14.38, 14.39], [12.2, 0.1, 3.06], [11.5, 7.05, 3.11], [6.67, 6.97, 3.49], [6.8, 3.86, 0.68], [4.6, 6.63, 14.33], [2.54, 5.72, 8.8], [3.96, 8.45, 10.72], [7.93, 10.49, 2.13], [8.46, 2.98, 11.66], [10.29, 3.32, 9.4], [6.3, 3.6, 8.42], [0.59, 2.5, 10.59], [4.46, 3.91, 11.83], [1.24, 10.58, 12.88], [0.52, 0.56, 6.19], [2.69, 4.07, 5.19], [1.47, 6.71, 2.5], [5.16, 11.78, 13.31], [10.06, 10.3, 8.61], [2.57, 0.0, 12.98], [13.63, 4.03, 7.4], [5.64, 0.14, 10.89], [6.45, 10.93, 5.27], [2.65, 11.68, 5.56], [12.84, 8.47, 13.96], [11.89, 4.75, 11.94], [8.37, 13.86, 4.24], [9.84, 3.47, 4.91], [14.05, 8.41, 9.8], [13.65, 3.7, 3.34], [4.89, 14.45, 6.54], [6.14, 2.9, 4.32], [1.31, 5.98, 12.76], [3.42, 7.74, 5.82], [5.43, 14.24, 2.04], [6.64, 7.46, 7.19]]}}, "density": {"method": "The volume that VASP's r²SCAN+rVV10 gave after the learned potential's quench.", "known_error": "It was about 4% under the measured density in 32 chalcogenide glasses and films.", "g_per_cm3": 5.45}, "thermal_conductivity": {"method": "Calculated by the harmonic theory of Allen and Feldman, in r²SCAN+rVV10 without spin, by our plane-wave PAW DFT code. That relaxed the cell's atoms again at its volume, to 0.003 eV/Å, and found its force constants by perturbation theory, at 300 eV and Γ. They were interpolated to 4×4×4 wavevectors. The long-ranged forces of the Born charges are left out in this cell, where the filled and empty levels at that k-point, which may be a defect's, lie within 0.5 eV, and the levels there are smeared by 0.05 eV. A mode's diffusivity sums its couplings to the others by the heat flux, and we gave that sum's delta function a Gaussian's standard deviation of 0.31 meV, which is four spacings of the lower half of the modes. The modes have Bose–Einstein statistics, and the structure is frozen at every temperature. Anharmonicity, the long free paths of sound waves, any electrons' heat and a film's interfaces are left out.", "known_error": "It usually reads low, and it failed its check on changes. For about 35 chalcogenide glasses and films at room temperature, it gave a median of about 0.75 of the measured value, and 0.6 to 1.15 for eight in ten. Most bulk selenides read about 0.7, as did Ge₂Sb₂Te₅, the best-measured film, while one laboratory's films and two Te-rich glasses mostly read high. It followed the changes among bulk Ge–Ga–Se glasses, but among like tellurides it did worse than assuming none. Other temperatures are unchecked, and many such glasses soften or crystallise below 600 K.", "at_300_k_w_per_m_k": 0.168, "along_x_y_and_z_at_300_k_w_per_m_k": [0.197, 0.123, 0.185], "by_temperature_w_per_m_k": {"100 K": 0.156, "150 K": 0.163, "200 K": 0.166, "250 K": 0.168, "300 K": 0.168, "400 K": 0.169, "500 K": 0.17, "600 K": 0.17}}, "notes_on_the_results": {"remarks": ["2 of the 6 melts showed Bragg peaks at first, and ended amorphous only when cooled again, faster.", "1 of the 6 melts ended with crystallites or stacked layers, and is left out."]}, "run_times": ["r²SCAN+rVV10 relaxation, perturbation theory and Allen–Feldman sums in our DFT code (100 atoms): 992 s on 16 vCPUs (AMD EPYC)."]}